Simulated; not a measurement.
{"formula": "ZnGeO3", "space_group": "R3c", "property": "vacancy", "of": {"defect": "O vacancy", "charge": 0}, "method": {"name": "r²SCAN supercell, relaxed in a fixed cell", "program": "dft", "known_error": "In 25 pure metals the vacancy's energy was 0.3 eV from the measured one on average and up to 1.1 eV off, and O's in twelve oxides 0.8 eV and up to 1.9; no alloy or metallic compound was checked, and of magnetic compounds only two oxides, whose O vacancies were 0.3 and 0.9 eV too high."}, "notes": ["It is in a supercell of 80 atoms that repeats every 10.0 Å.", "In the compound the chemical potential of O is at most its element's, and wherever it is lower, the vacancy costs less by as much.", "Only the neutral defect was calculated, though in a crystal with a gap a charged one may cost less.", "The remaining notes are on the crystal's structure and ground state.", "The gap of an oxide of Zn, Cd, In or tetravalent Sn in r²SCAN is often half the real one."], "structure": {"cell": {"a": 5.016, "c": 13.051}, "sites": [["Zn", "6a", 0, 0, 0], ["Ge", "6a", 0, 0, 0.2238], ["O", "18b", 0.0542, 0.345, 0.2967]], "relaxed_in": "r²SCAN", "starting_structure": "a calculated one from the Open Quantum Materials Database"}, "values": {"formation_energy_with_its_atom_put_in_its_element_eV": 4.61, "the_same_with_no_atom_moved_eV": 5.08, "element_as": "O₂ molecules", "change_of_net_moment_muB": 0.0}, "ground_state": {"method": "r²SCAN", "program": "dft", "energy_above_hull_meV_per_atom": 81, "magnetic_order": "none"}, "notes_on_the_results": {"notes": ["Relaxing moves the nearest atoms: 2 Ge by between 0.38 Å inwards and 0.16 Å outwards; 1 Zn by 0.05 Å inwards. The only distance that shortens by 0.4 Å or more, to under 3.6 Å, is Ge–Zn, from 3.23 to 2.83 Å.", "The crystal's gap in r²SCAN is 2.46 eV, and the vacancy leaves 2.0 electrons in it, about 0.8 eV above the valence band.", "A learned potential (PET-OMat) gave DFT its first guess, and found no other low minimum by pushing the atoms around this vacancy. From the undistorted crystal, DFT reached the same energy.", "The remaining notes are on the crystal's structure and ground state.", "Another structure of this formula, one from the Materials Project in space group R-3, lies 65 meV per atom below the crystal."]}, "run_times": {"this_property": ["The learned potential PET-OMat, relaxations of a supercell with a vacancy (79 atoms, 1 defect position): 35 s on 16 vCPUs (Intel Xeon).", "r²SCAN relaxation in a fixed cell, 3 runs (2×2×2 k-mesh): from 30 s (80 atoms, 5 steps) to 44 s (79 atoms, 9 steps) on 16 vCPUs (AMD EPYC), summing to 1.9 min.", "r²SCAN single point, 6 runs (79 atoms): from 19 s (2×2×2 k-mesh) to 45 s (25 k-points) on 16 vCPUs (AMD EPYC), summing to 3.4 min.", "r²SCAN single point, 2 runs (10 atoms): 6 s (4×4×4 k-mesh) and 8 s (200 k-points) on 4 vCPUs (AMD EPYC).", "Together these used 95 vCPU-minutes.", "Its runs, timed or not, include those on the perfect crystal, but not any shared ones behind its element's energy."]}}